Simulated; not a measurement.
{"formula": "Ni2SbSe3", "space_group": "R-3m", "property": "plasma frequency and Fermi velocity", "method": {"name": "r²SCAN+rVV10", "program": "The DFT code and BoltzTraP2 26.3.1", "known_error": "In our tests on 28 metals, its plasma frequencies missed the measured ones by 13% in the median and were mostly too high, most of all in the magnets Fe and FeSn, at 1.7 and 2.6 times the measured."}, "notes": ["BoltzTraP2 interpolated the bands from 264 irreducible k-points. The sums over the Fermi surface are at 300 K, without spin–orbit coupling. The plasma frequency is Drude's, unscreened. All electrons are taken to have one mean free path λ, which isn't calculated. Correlations that make electrons heavier are left out."], "structure": {"cell": {"a": 6.958, "c": 16.687}, "sites": [["Ni", "3a", 0, 0, 0], ["Ni", "9e", 0.5, 0, 0], ["Sb", "6c", 0, 0, 0.2343], ["Se", "18h", 0.1655, 0.8345, 0.5918]], "relaxed_in": "r²SCAN+rVV10", "starting_structure": "a calculated one from the Alexandria database"}, "values": {"plasma_frequency_eV": 4.07, "rms_fermi_velocity_1e5_m_per_s": 5.28, "resistivity_times_mean_free_path_1e-16_ohm_m2": 16.8, "lowest_plasma_frequency_eV": 3.26, "highest_plasma_frequency_eV": 4.42, "resistivity_times_mean_free_path_along_best_axis_1e-16_ohm_m2": 14.4, "resistivity_times_mean_free_path_along_worst_axis_1e-16_ohm_m2": 25.2}, "ground_state": {"method": "r²SCAN+rVV10", "program": "dft", "energy_above_hull_meV_per_atom": 102, "magnetic_order": "none"}, "notes_on_the_results": {"notes": ["The plasma frequency is 4.42 eV in the ab plane and 3.26 along c, with a root mean square of 4.07. On their own k-mesh, these sums have 0.44 states per eV and atom at the Fermi level.", "The resistivity times λ is 14.4 × 10⁻¹⁶ Ω m² in the ab plane and 25.2 along c, with a harmonic mean of 16.8."]}, "run_times": {"this_property": ["r²SCAN+rVV10 single point with band energies, 5 runs (12 atoms, 6×6×6 k-mesh): from 14 s (bands at 320 k-points) to 25 s (bands at 264 k-points) on 16 vCPUs, summing to 97 s.", "BoltzTraP2, band interpolation and Boltzmann transport, 3 runs (12 atoms, 6 bands): from 6 s (44 irreducible k-points) to 6 s (264 irreducible k-points) on 4 vCPUs (Intel Xeon), summing to 18 s.", "Together these used 27 vCPU-minutes."]}}